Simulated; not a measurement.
{"formula": "BaSr2Ga2Sn2", "space_group": "Immm", "property": "plasma frequency and Fermi velocity", "method": {"name": "r²SCAN", "program": "The DFT code and BoltzTraP2 26.3.1", "known_error": "In our tests on 28 metals, its plasma frequencies missed the measured ones by 13% in the median and were mostly too high, most of all in the magnets Fe and FeSn, at 1.7 and 2.6 times the measured."}, "notes": ["BoltzTraP2 interpolated the bands from 484 irreducible k-points. The sums over the Fermi surface are at 300 K, without spin–orbit coupling. The plasma frequency is Drude's, unscreened. All electrons are taken to have one mean free path λ, which isn't calculated. Correlations that make electrons heavier are left out."], "values": {"plasma_frequency_eV": 2.32, "rms_fermi_velocity_1e5_m_per_s": 4.83, "resistivity_times_mean_free_path_1e-16_ohm_m2": 45.9, "lowest_plasma_frequency_eV": 1.05, "highest_plasma_frequency_eV": 2.9, "resistivity_times_mean_free_path_along_best_axis_1e-16_ohm_m2": 28.7, "resistivity_times_mean_free_path_along_worst_axis_1e-16_ohm_m2": 237}, "structure": {"cell": {"a": 4.502, "b": 5.08, "c": 19.744}, "sites": [["Ba", "2a", 0, 0, 0], ["Sr", "4j", 0.5, 0, 0.1811], ["Ga", "4i", 0, 0, 0.4377], ["Sn", "4j", 0.5, 0, 0.3587]], "relaxed_in": "r²SCAN", "starting_structure": "a calculated one from the Open Quantum Materials Database"}, "ground_state": {"method": "r²SCAN", "program": "dft", "energy_above_hull_meV_per_atom": 0, "magnetic_order": "none"}, "notes_on_the_results": {"notes": ["The plasma frequency is 2.90 eV along a, 2.58 along b and 1.05 along c, with a root mean square of 2.32. On their own k-mesh, these sums have 0.28 states per eV and atom at the Fermi level.", "The resistivity times λ is 28.7 × 10⁻¹⁶ Ω m² along a, 38.0 along b and 237 along c, with a harmonic mean of 45.9."]}, "run_times": {"this_property": ["r²SCAN single point with band energies (7 atoms, 200 k-points, bands at 62 k-points): 23 s on 4 vCPUs (AMD EPYC).", "r²SCAN single point with band energies, 4 runs (7 atoms, 200 k-points): from 9 s (bands at 192 k-points) to 15 s (bands at 320 k-points) on 16 vCPUs (AMD EPYC), summing to 50 s.", "BoltzTraP2, band interpolation and Boltzmann transport, 3 runs (7 atoms, 3 bands): from 3 s (192 irreducible k-points) to 4 s (484 irreducible k-points) on 4 vCPUs, summing to 11 s.", "Together these used 16 vCPU-minutes."]}}